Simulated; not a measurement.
{"material": "amorphous SiO₂/largely crystalline HfO₂ with an oxide layer of 75% Ge and 25% Pa", "family": "dipole layers between amorphous silica and largely crystalline hafnia", "design": {"dopant": "Pa", "codopant": "Ge", "share": 75}, "added_cations_1e14_per_cm2": {"Ge": 5.44, "Pa": 1.81}, "method": "Learned potentials made this structure. NEP89 quenched the two films, and PET-MAD relaxed them, and then, with every mass set to 25 u, melted the middle of the stack at 5000 K, held it at 3200 K for 4.5 ps, cooled it to 1400 K in 9 ps and then to 100 K, and relaxed it. r²SCAN at 500 eV (PAW, Γ point, dipole correction) then relaxed it for up to 12 steps, towards 0.12 eV/Å. Atoms tagged 0 stayed where the potentials put them, and those tagged 2 moved as one body. The undoped stacks' and crystalline oxides' values were calculated beforehand in the DFT code, with the same PAW files. A threshold shift is the vacuum step of a blank, which is the same stack with a layer of HfO₂, less this stack's.", "check_against_measurements": "This method missed its check: for six elements, differences between mean shifts were 0.32 V off, where 0.25 was allowed and predicting no change gives 0.44. That supports a large change's direction, and not its size. The other quantities are unchecked. No measured shift was compared for Ge. No measured shift was compared for Pa.", "limits": "There is no silicon channel, gate metal or fixed charge, and the layer was put at the interface by hand. The potentials have no explicit long-range electrostatics. PET-MAD's energies favour large dipoles more than r²SCAN's do, so it probably exaggerates differences between layers. The slab's free faces can set its gap. The melt's height is fixed by an assumed volume for each oxide, which the added thickness mostly repeats.", "note": "This is one small glass. Its step scatters from glass to glass by 0.6 to 1.2 V, depending on the layer, so only the mean of many is a prediction. A state's shares are as the DFT code divides it among the atoms, and another division would give other shares.", "zero_of_the_shifts": "The blank only adds HfO₂ to HfO₂, which should shift nothing, yet its vacuum step lies 0.26 ± 0.05 V from that of the stack with no layer, for an unknown cause. So the zero of these shifts is unsure by about that much, and those from the blank were mostly more negative than the measured ones. This layer's mean shift is negative from the blank and positive from the stack with no layer, so the calculation doesn't show which way it moves a threshold.", "threshold_shift_of_all_cells_V": {"mean": -0.126, "standard_error": 0.066, "cells": 125, "mean_from_the_stack_with_no_layer": 0.135}, "r2SCAN": {"vacuum_step_hafnia_less_silica_eV": -1.735, "slab_gap_eV": 3.185, "highest_filled_state_shares": {"Si": 0.0, "O": 0.95, "Hf": 0.05, "Ge": 0.0, "Pa": 0.0}, "lowest_empty_state_shares": {"Si": 0.0, "O": 0.09, "Hf": 0.0, "Ge": 0.0, "Pa": 0.91}, "threshold_shift_V": -0.043, "largest_force_left_eV_per_angstrom": 0.047, "dopants": {"Ge": {"effective_coordination_number": 3.98, "oxygen_bond_angstrom": 1.747, "share_of_its_oxygens_on_Si": 0.29, "share_of_its_oxygens_on_Hf": 0.33}, "Pa": {"effective_coordination_number": 5.27, "oxygen_bond_angstrom": 2.142, "share_of_its_oxygens_on_Si": 0.27, "share_of_its_oxygens_on_Hf": 0.18}}, "Si_O_Si_bridges": 43, "oxygens_on_one_Si": 10, "O_O_bonds": 0}, "structure_from_the_learned_potentials": {"cell_angstrom": [10.5, 10.5, 29.0], "elements": "Si O O Si O O O O O O O O O O Si O O O O Si O Si O Si O O O Si O O Si O Si Si O O O O O Si O O Si Si Si Si Si O O O O O O Si Si O O O Si Si Si Si O O O O O O Si Si O O O O O Hf O O Hf Hf O O O Hf Hf O Hf O Hf O O Hf O O O O O O O O O O Hf Hf O Hf O Hf Hf Hf O O Hf O O O O O O O O Hf O O O O O O Hf O O Hf O Hf Hf O Hf O Hf Hf Hf O O O Ge O O O O Ge Pa O O O Ge O O Ge O Ge O O O O Pa Ge O O O", "tags": "0110000011001011011111110101001001100110111010111110011011000011000001101222211212122212221112222212212111211111211122111211212112221111222121221111111111111111111111111", "positions_angstrom": [[5.218, 5.362, 7.809], [0.084, 2.521, 12.282], [4.852, 3.14, 10.923], [4.324, 3.213, 5.92], [1.137, 1.319, 5.736], [6.629, 0.207, 5.939], [0.399, 10.289, 7.89], [4.559, 6.758, 7.25], [2.607, 3.487, 9.877], [3.196, 9.598, 13.67], [2.836, 3.386, 5.279], [2.194, 7.564, 6.466], [1.045, 8.834, 9.798], [7.838, 1.337, 8.056], [1.28, 2.936, 9.136], [0.197, 6.339, 9.747], [4.456, 1.588, 6.049], [10.098, 4.134, 14.214], [5.675, 0.007, 12.903], [1.126, 1.504, 11.623], [5.149, 5.385, 9.435], [4.191, 10.057, 9.222], [3.528, 0.956, 9.752], [7.959, 4.4, 10.868], [0.028, 6.51, 5.318], [8.917, 0.438, 10.568], [10.154, 7.907, 7.471], [10.467, 4.071, 12.665], [5.563, 3.87, 5.044], [4.366, 4.037, 7.343], [1.731, 10.196, 13.788], [4.326, 9.26, 6.098], [7.028, 4.199, 5.746], [9.757, 5.274, 8.956], [8.904, 8.795, 9.339], [3.38, 8.829, 8.462], [7.637, 2.713, 5.954], [4.835, 9.363, 10.542], [1.6, 0.882, 14.904], [1.472, 2.885, 6.015], [3.942, 5.467, 11.924], [7.277, 9.047, 11.479], [6.021, 10.084, 11.4], [0.607, 7.782, 6.148], [2.552, 5.953, 12.656], [0.201, 0.11, 6.269], [8.728, 9.315, 10.866], [2.66, 6.426, 14.209], [2.668, 1.95, 11.961], [6.572, 4.883, 11.548], [6.434, 0.812, 10.396], [1.792, 2.91, 7.606], [9.182, 0.542, 5.958], [5.061, 4.765, 10.952], [7.808, 1.375, 9.739], [9.522, 5.233, 7.368], [7.948, 2.886, 10.288], [0.915, 1.581, 10.001], [10.381, 8.952, 8.704], [7.81, 1.194, 6.454], [5.103, 0.162, 6.491], [3.623, 8.076, 7.037], [10.481, 3.857, 9.283], [8.278, 5.349, 9.595], [5.194, 0.178, 8.098], [0.514, 9.245, 5.434], [6.644, 5.122, 7.041], [0.252, 3.848, 5.542], [9.777, 5.136, 5.78], [3.501, 2.334, 10.615], [1.992, 7.276, 11.868], [8.309, 4.967, 5.058], [8.237, 1.521, 17.954], [5.385, 8.391, 22.131], [5.386, 5.672, 21.946], [1.888, 6.926, 23.528], [1.887, 5.673, 21.946], [8.461, 4.6, 18.126], [8.93, 5.601, 19.875], [5.383, 1.671, 23.52], [8.909, 9.482, 18.424], [3.633, 0.378, 23.884], [0.032, 3.194, 16.774], [7.134, 9.508, 22.417], [0.135, 4.264, 22.434], [1.882, 3.146, 22.138], [3.636, 8.493, 18.522], [7.132, 2.818, 23.954], [8.882, 1.671, 23.522], [8.885, 3.149, 22.141], [7.054, 9.746, 20.239], [3.783, 3.19, 18.71], [5.346, 9.765, 18.254], [7.134, 8.072, 23.95], [1.878, 0.422, 21.933], [8.889, 5.677, 21.953], [8.882, 0.424, 21.934], [1.887, 8.393, 22.13], [1.953, 7.233, 18.016], [0.132, 2.817, 23.956], [5.383, 0.42, 21.932], [0.026, 8.234, 16.549], [3.635, 4.261, 22.427], [1.802, 0.719, 19.795], [0.171, 4.582, 20.317], [5.379, 5.937, 19.799], [3.636, 8.074, 23.949], [1.844, 5.825, 19.763], [7.037, 3.14, 18.717], [6.988, 8.5, 18.469], [7.337, 6.966, 19.759], [3.61, 4.52, 20.286], [5.386, 6.924, 23.529], [0.752, 5.717, 16.125], [5.295, 7.278, 18.288], [3.687, 9.749, 20.239], [7.132, 0.376, 23.889], [3.638, 5.629, 23.901], [3.469, 8.552, 16.336], [5.402, 1.992, 18.315], [1.87, 9.787, 18.368], [3.636, 9.509, 22.413], [7.138, 4.473, 20.328], [10.46, 6.954, 19.621], [7.136, 5.63, 23.907], [3.529, 7.009, 20.01], [8.886, 8.395, 22.139], [0.167, 9.723, 20.314], [8.905, 0.584, 19.784], [5.385, 3.145, 22.135], [0.143, 5.63, 23.91], [1.882, 1.671, 23.521], [7.191, 1.795, 20.186], [5.378, 0.569, 19.833], [1.895, 7.444, 15.765], [9.495, 0.3, 15.572], [0.137, 9.511, 22.415], [0.13, 0.376, 23.89], [8.888, 6.928, 23.535], [0.252, 8.602, 18.558], [7.134, 4.263, 22.432], [8.626, 8.203, 14.328], [3.633, 2.818, 23.95], [0.14, 8.074, 23.949], [8.036, 1.048, 16.253], [2.513, 1.801, 17.735], [9.765, 8.391, 11.747], [6.839, 10.336, 15.939], [5.823, 7.836, 14.536], [2.713, 1.706, 15.971], [8.995, 4.429, 15.932], [0.086, 1.659, 19.652], [7.706, 7.59, 16.842], [5.411, 4.474, 18.396], [0.606, 7.581, 10.921], [9.185, 4.675, 11.893], [2.216, 4.52, 18.186], [1.445, 4.198, 16.628], [1.369, 4.844, 12.423], [7.34, 7.309, 15.169], [7.564, 5.595, 14.942], [3.561, 1.808, 20.119], [4.286, 1.131, 15.578], [0.977, 0.086, 12.402], [5.001, 9.775, 14.853], [9.754, 9.119, 15.242], [0.862, 8.909, 14.4], [7.734, 2.678, 15.697], [2.673, 3.454, 15.632]]}, "structure_after_r2SCAN": {"cell_angstrom": [10.5, 10.5, 29.0], "elements": "Si O O Si O O O O O O O O O O Si O O O O Si O Si O Si O O O Si O O Si O Si Si O O O O O Si O O Si Si Si Si Si O O O O O O Si Si O O O Si Si Si Si O O O O O O Si Si O O O O O Hf O O Hf Hf O O O Hf Hf O Hf O Hf O O Hf O O O O O O O O O O Hf Hf O Hf O Hf Hf Hf O O Hf O O O O O O O O Hf O O O O O O Hf O O Hf O Hf Hf O Hf O Hf Hf Hf O O O Ge O O O O Ge Pa O O O Ge O O Ge O Ge O O O O Pa Ge O O O", "tags": "0110000011001011011111110101001001100110111010111110011011000011000001101222211212122212221112222212212111211111211122111211212112221111222121221111111111111111111111111", "positions_angstrom": [[5.218, 5.362, 7.809], [0.034, 2.351, 12.229], [4.818, 3.092, 10.9], [4.324, 3.213, 5.92], [1.137, 1.319, 5.736], [6.629, 0.207, 5.939], [0.399, 10.289, 7.89], [4.559, 6.758, 7.25], [2.538, 3.458, 9.912], [3.127, 9.373, 13.603], [2.836, 3.386, 5.279], [2.194, 7.564, 6.466], [1.03, 8.767, 9.803], [7.838, 1.337, 8.056], [1.246, 2.888, 9.122], [0.188, 6.246, 9.739], [4.456, 1.588, 6.049], [10.01, 3.848, 14.208], [5.621, -0.156, 12.923], [1.108, 1.372, 11.563], [5.144, 5.357, 9.435], [4.18, 10.054, 9.208], [3.504, 0.946, 9.714], [7.924, 4.346, 10.874], [0.028, 6.51, 5.318], [8.888, 0.394, 10.572], [10.154, 7.907, 7.471], [10.412, 3.888, 12.656], [5.563, 3.87, 5.044], [4.366, 4.037, 7.343], [1.653, 9.96, 13.676], [4.326, 9.26, 6.098], [7.028, 4.199, 5.746], [9.728, 5.204, 8.953], [8.894, 8.776, 9.315], [3.38, 8.829, 8.462], [7.637, 2.713, 5.954], [4.791, 9.345, 10.533], [1.483, 0.631, 14.799], [1.472, 2.885, 6.015], [3.882, 5.375, 11.892], [7.243, 8.983, 11.44], [5.99, 10.019, 11.394], [0.607, 7.782, 6.148], [2.478, 5.798, 12.623], [0.201, 0.11, 6.269], [8.695, 9.267, 10.843], [2.605, 6.22, 14.186], [2.635, 1.848, 11.941], [6.538, 4.833, 11.556], [6.414, 0.767, 10.423], [1.792, 2.91, 7.606], [9.182, 0.542, 5.958], [5.036, 4.712, 10.937], [7.781, 1.333, 9.737], [9.522, 5.233, 7.368], [7.892, 2.839, 10.294], [0.909, 1.502, 9.948], [10.381, 8.952, 8.704], [7.81, 1.194, 6.454], [5.103, 0.162, 6.491], [3.623, 8.076, 7.037], [10.415, 3.765, 9.258], [8.256, 5.297, 9.609], [5.194, 0.178, 8.098], [0.514, 9.245, 5.434], [6.644, 5.122, 7.041], [0.252, 3.848, 5.542], [9.777, 5.136, 5.78], [3.459, 2.299, 10.606], [1.892, 7.13, 11.88], [8.309, 4.967, 5.058], [8.12, 1.124, 17.925], [5.232, 7.955, 22.082], [5.233, 5.236, 21.897], [1.735, 6.491, 23.479], [1.734, 5.237, 21.897], [8.296, 4.221, 18.057], [8.784, 5.178, 19.822], [5.23, 1.235, 23.471], [8.761, 9.077, 18.373], [3.48, -0.058, 23.835], [-0.11, 2.946, 16.744], [6.981, 9.073, 22.368], [-0.018, 3.828, 22.385], [1.729, 2.71, 22.089], [3.508, 8.112, 18.47], [6.979, 2.383, 23.905], [8.729, 1.236, 23.473], [8.732, 2.714, 22.092], [6.911, 9.317, 20.198], [3.635, 2.786, 18.664], [5.233, 9.373, 18.205], [6.981, 7.637, 23.901], [1.725, -0.013, 21.884], [8.736, 5.242, 21.904], [8.729, -0.012, 21.884], [1.734, 7.958, 22.081], [1.828, 6.888, 17.935], [-0.02, 2.382, 23.906], [5.23, -0.015, 21.883], [-0.069, 7.998, 16.452], [3.482, 3.825, 22.378], [1.648, 0.307, 19.777], [0.028, 4.176, 20.266], [5.226, 5.524, 19.75], [3.484, 7.639, 23.9], [1.692, 5.43, 19.71], [6.895, 2.733, 18.659], [6.854, 8.085, 18.43], [7.196, 6.542, 19.702], [3.453, 4.102, 20.241], [5.233, 6.489, 23.48], [0.628, 5.439, 16.062], [5.155, 6.877, 18.254], [3.553, 9.327, 20.195], [6.979, -0.059, 23.84], [3.485, 5.194, 23.852], [3.357, 8.283, 16.284], [5.257, 1.59, 18.282], [1.734, 9.418, 18.33], [3.483, 9.074, 22.364], [7.0, 4.042, 20.277], [10.302, 6.52, 19.471], [6.983, 5.194, 23.858], [3.373, 6.598, 19.949], [8.733, 7.96, 22.09], [0.018, 9.287, 20.264], [8.754, 0.165, 19.743], [5.232, 2.71, 22.086], [-0.01, 5.195, 23.861], [1.729, 1.235, 23.472], [7.042, 1.378, 20.133], [5.239, 0.16, 19.788], [1.79, 7.185, 15.724], [9.398, 0.064, 15.495], [-0.016, 9.076, 22.366], [-0.023, -0.059, 23.841], [8.735, 6.492, 23.486], [0.111, 8.222, 18.49], [6.982, 3.828, 22.383], [8.524, 7.988, 14.262], [3.48, 2.383, 23.901], [-0.013, 7.638, 23.9], [7.931, 0.745, 16.213], [2.355, 1.481, 17.627], [9.714, 8.321, 11.721], [6.737, 10.04, 15.865], [5.739, 7.599, 14.51], [2.582, 1.435, 15.881], [8.879, 4.153, 15.886], [-0.066, 1.238, 19.638], [7.585, 7.203, 16.775], [5.259, 4.073, 18.352], [0.548, 7.503, 10.896], [9.158, 4.566, 11.903], [2.112, 4.182, 18.113], [1.324, 3.919, 16.555], [1.309, 4.671, 12.445], [7.267, 7.036, 15.076], [7.575, 5.349, 14.777], [3.404, 1.388, 20.057], [4.161, 0.836, 15.529], [0.97, -0.081, 12.282], [4.901, 9.52, 14.795], [9.685, 8.896, 15.139], [0.768, 8.68, 14.283], [7.61, 2.403, 15.743], [2.534, 3.177, 15.539]]}, "run_times": ["melt and quench of 2 cells with the learned potential PET-MAD, 64 runs (169 atoms): 3,075 to 6,263 s each on 4 vCPUs (AMD EPYC, Intel Xeon).", "r²SCAN relaxation, 128 runs (169 atoms): 196 to 2,552 s each on 16 vCPUs (AMD EPYC, Intel Xeon).", "HSE06 single point, 4 runs (169 atoms): 433 to 587 s each on 16 vCPUs (AMD EPYC)."]}